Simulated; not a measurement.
{"formula": "C16H20CuN4O6", "space_group": "P-1", "property": "Bader charges", "method": {"name": "r²SCAN+rVV10, with Bader's analysis of the density", "program": "our DFT code", "known_error": "In our tests on over 100 crystals, our DFT code's and VASP's mean charges of an element differed by 0.01 e in the median, and by about 0.3 e at most, in perchlorates, where our DFT code's match a calculation with all the electrons."}, "notes": ["Sites are numbered by element in the order of the structure's list, and are given only where an element's atoms differ by 0.05 e or more.", "A Bader charge is not an oxidation state: in a salt it's usually smaller, and in an alloy it also counts how the atoms share the space.", "Our own script averages the atoms' charges, and gives any maximum of the density on a bond between two like atoms of a non-metal or metalloid to those atoms.", "The remaining notes are on the crystal's structure and ground state.", "r²SCAN binds monovalent Cu in oxides too weakly against divalent Cu and the metal, by about 0.1 eV for each Cu atom in our test against measurement. So it makes Cu₂O unstable against CuO and Cu, though the real one is stable.", "Without a U, the gap in r²SCAN+rVV10 of a compound with moments on an open d shell can be several times too narrow.", "r²SCAN+rVV10 can choose the wrong magnetic order, or give one to a crystal that really has none."], "caution": "The crystal's structure or ground state is in some doubt; see the notes after the results.", "structure": {"cell": {"a": 4.156, "b": 9.444, "c": 11.215, "alpha": 75.07, "beta": 85.74, "gamma": 79.32}, "sites": [["N", "2i", 0.2695, 0.9249, 0.87], ["N", "2i", 0.4025, 0.087, 0.2915], ["H", "2i", 0.0898, 0.4841, 0.1289], ["H", "2i", 0.1431, 0.2522, 0.4478], ["H", "2i", 0.1964, 0.8251, 0.3697], ["H", "2i", 0.1379, 0.71, 0.899], ["H", "2i", 0.2014, 0.4896, 0.753], ["H", "2i", 0.2431, 0.5739, 0.3382], ["H", "2i", 0.2596, 0.5168, 0.4816], ["H", "2i", 0.3234, 0.4338, 0.9102], ["H", "2i", 0.4547, 0.3062, 0.304], ["H", "2i", 0.4814, 0.8947, 0.2163], ["Cu", "1a", 0, 0, 0], ["C", "2i", 0.0356, 0.2914, 0.8598], ["C", "2i", 0.0821, 0.1415, 0.4697], ["C", "2i", 0.114, 0.902, 0.4267], ["C", "2i", 0.1278, 0.4418, 0.8481], ["C", "2i", 0.1968, 0.0435, 0.3961], ["C", "2i", 0.2816, 0.7887, 0.8454], ["C", "2i", 0.4635, 0.9972, 0.787], ["C", "2i", 0.4829, 0.7796, 0.7453], ["O", "2i", 0.1598, 0.1876, 0.9499], ["O", "2i", 0.1571, 0.7237, 0.2146], ["O", "2i", 0.294, 0.4836, 0.4064]], "relaxed_in": "r²SCAN+rVV10", "starting_structure": "a measured one from the Crystallography Open Database"}, "values": {"mean_charges_e": {"N": -1.33, "H": 0.2, "Cu": 1.17, "C": 0.48, "O": -1.25}, "charges_of_unlike_sites_e": {"N1": -1.29, "N2": -1.37, "H1": 0.03, "H2": 0.11, "H3": 0.1, "H4": 0.11, "H5": 0.07, "H6": 0.63, "H7": 0.59, "H8": 0.03, "H9": 0.16, "H10": 0.18, "C1": 1.71, "C2": -0.01, "C3": 0.0, "C4": -0.05, "C5": 0.34, "C6": 0.44, "C7": 1.05, "C8": 0.33, "O1": -1.22, "O2": -1.28, "O3": -1.25}, "mean_basin_volumes_Å3": {"N": 11.5, "H": 5.2, "Cu": 12.1, "C": 9.3, "O": 17.0}}, "ground_state": {"method": "r²SCAN+rVV10", "program": "our DFT code", "energy_above_hull_meV_per_atom": 182, "magnetic_order": "ferromagnetic", "kind_of_order_is_decided_in_this_method": false}, "notes_on_the_results": {"notes": ["The remaining notes are on the crystal's structure and ground state.", "Its volume ends 7% smaller and its cell's a ends 12% shorter than in the measured structure from which it began. The calculation leaves out thermal and zero-point expansion.", "The magnetic order is undecided, since the lowest states are too close to rank with confidence."]}, "run_times": {"this_property": ["Our DFT code, r²SCAN+rVV10 single point with Bader charges (47 atoms, 120 k-points, spin-polarised): 92 s on 16 vCPUs (AMD EPYC)."]}}